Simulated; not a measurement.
{"formula": "CdV2O4", "space_group": "I4_1/a", "property": "magnetic ordering temperature, exchange couplings and magnons", "method": {"name": "r²SCAN+U (U = 1 eV on V) fit to collinear orders' energies, with a classical Monte Carlo", "program": "The DFT code and UppASD 6.0.2", "known_error": "On oxides and fluorides with a U it was mostly too low, and came within a quarter of the measured ordering temperature for 7 of 9 in our first test but only 1 of 11 in a second, where it gave 0.1 to 2 times the measured one, and it was far too high for a ferromagnetic iodide."}, "notes": ["These values belong to the calculated collinear order, which may well not be the real one, and another order would have others.", "The couplings are from the energies of collinear orders, with the relaxed crystal held. 24 runs were made, in cells of up to 56 atoms. The k-meshes have 16 to 30 points.", "The Curie–Weiss temperature is much rougher than an ordering temperature, and can have the wrong sign where couplings compete.", "A coupling's neighbours are the number of such pairs that an atom of its first site has, on average.", "With the same couplings, quantum spins S would have mean-field and Curie–Weiss temperatures (S + 1)/S times as large as these classical ones.", "With a U the couplings and magnons may still be too strong. Classical spins order too low, which can hide that in the temperature.", "The remaining notes are on the crystal's structure and ground state.", "In our tests on oxides, the gap in r²SCAN with a U missed measured ones by 0.5 eV on average, and was about as often too wide as too narrow.", "r²SCAN+U can choose the wrong magnetic order, or give one to a crystal that really has none.", "With a U, an order of the d orbitals can distort a crystal far more than it really does."], "caution": "Some of these results are doubtful; see the notes after them.", "structure": {"origin_choice": 2, "cell": {"a": 6.232, "c": 8.508}, "sites": [["Cd", "4a", 0, 0.25, 0.125], ["V", "8d", 0, 0, 0.5], ["O", "16f", 0.0096, 0.0369, 0.735]], "relaxed_in": "r²SCAN+U (U = 1 eV on V)", "starting_structure": "a measured one from the Crystallography Open Database"}, "values": {"neel_temperature_K": 15, "mean_field_temperature_K": 41, "curie_weiss_temperature_K": 26, "model_keeps_the_order": true, "magnon_bandwidth_meV": 26, "fastest_magnon_speed_km_per_s": 1.5, "mean_spins_with_what_they_induce_μB": {"V": 2.0}, "chief_couplings": [{"pair": "V–V", "distance_Å": 3.06, "neighbours": 2, "spins": "parallel", "J_meV": 4.41}, {"pair": "V–V", "distance_Å": 3.06, "neighbours": 2, "spins": "half opposed", "J_meV": 3.45}, {"pair": "V–V", "distance_Å": 3.1, "neighbours": 0.5, "spins": "opposed", "J_meV": -3.56}, {"pair": "V–V", "distance_Å": 3.1, "neighbours": 0.5, "spins": "opposed", "J_meV": -3.55}, {"pair": "V–V", "distance_Å": 3.13, "neighbours": 0.5, "spins": "parallel", "J_meV": -3.56}, {"pair": "V–V", "distance_Å": 3.13, "neighbours": 0.5, "spins": "parallel", "J_meV": -3.55}, {"pair": "V–V", "distance_Å": 5.37, "neighbours": 2, "spins": "opposed", "J_meV": -0.66}, {"pair": "V–V", "distance_Å": 6.13, "neighbours": 1, "spins": "opposed", "J_meV": -0.55}]}, "measured": ["Measured on CdV2O4 (spinel, Fd-3m): Curie-Weiss temperature -400 K.", "Measured on CdV2O4 (spinel): Néel temperature 35 K (collinear order).", "Measured on CdV2O4 (spinel, Fd-3m): Néel temperature 30 K."], "ground_state": {"method": "r²SCAN+U", "program": "dft", "energy_above_hull_meV_per_atom": 0, "magnetic_order": "antiferromagnetic", "kind_of_order_is_decided_in_this_method": false}, "notes_on_the_results": {"notes": ["They are fitted to E = −Σ J e·e over pairs of unit vectors, so a positive J favours parallel spins. There are 16 couplings, out to 6.1 Å, which take in those of longer bonds. Of the couplings, 10 are too small to tell from none, and taken as none. The fit has no separate term for 2 bonds within that reach, the shortest at 6.13 Å, so their couplings are either missing or taken in by others. The fit misses the energies by 0.47 meV per spin, where those energies span 17 meV per spin. With only 7 of the couplings it misses by 0.67, so the others may be standing in for something else, and the results are rough.", "All of one atom's couplings add up to: V +10.7 meV. In such a sum each counts as positive where it favours this order. In the model, parallel spins lie 2.0 meV per spin above this order, with the structure held.", "This order isn't quite stable in the model, but cooling it in UppASD finds nothing that is lower by a thousandth of its energy.", "Couplings that oppose this order cancel 40% of those that favour it. The Monte Carlo's figure is sensitive to errors in that share.", "The magnons are from linear spin-wave theory without anisotropy. The lowest branch's long waves travel at up to 1.1 km/s. Another branch, with little or no gap, reaches 1.5 km/s, by the same theory in our own scripts. The second is taken as the magnons' speed.", "The remaining notes are on the crystal's structure and ground state.", "The crystal's relaxation began in space group Fd-3m with 14 atoms in the primitive cell, and didn't keep that symmetry."]}, "run_times": {"this_property": ["r²SCAN+U single point, 24 runs (spin-polarised): from 12 s (28 atoms, 30 k-points) to 2.0 min (56 atoms, 3×3×3 k-mesh) on 16 vCPUs, summing to 23 min.", "UppASD, classical Heisenberg Monte Carlo temperature scan with the model's ground state and spin waves (8 spins and 36 couplings per cell, supercells of some thousands of spins): 20 s on 16 vCPUs (AMD EPYC).", "Together these used 6.3 vCPU-hours."]}}